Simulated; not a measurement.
{"material": "amorphous Hf₅₁Ta₄₉ oxide", "nominal_atomic_percent": {"Hf": 15.72, "O": 69.18, "Ta": 15.1}, "how_its_cells_were_made": "The learned potential PET-MAD-S 1.6 cooled 6 melts of about 102 atoms (starting temperature 4500 K) at 98 to 99 K/ps, with its pressure corrected to DFT's, to 45% of their starting temperature, and then to 300 K in a few ps. VASP, in r²SCAN+rVV10 without spin, then relaxed each glass's atoms and volume at 0 K. Springs kept the hot anions from pairing. So fast a quench leaves more disorder than a real glass has, and the composition may really crystallise or unmix.", "cell": "Number 5 of 6. One cell's values scatter about the glass's.", "atoms_in_the_cell": {"Hf": 16, "O": 67, "Ta": 14}, "structure": {"method": "A learned potential's quench, last relaxed in r²SCAN+rVV10 by our DFT code.", "cubic_cell_side_angstrom": 10.816, "positions_angstrom": {"Hf": [[6.81, 10.79, 7.9], [1.39, 1.17, 2.62], [2.95, 9.24, 0.61], [7.93, 6.44, 10.12], [8.94, 1.17, 2.24], [7.1, 7.64, 6.6], [3.91, 4.44, 3.15], [6.76, 10.15, 4.79], [4.86, 6.63, 0.68], [6.42, 3.86, 5.22], [10.08, 9.35, 0.48], [4.51, 8.03, 3.7], [10.32, 3.72, 0.4], [0.79, 3.49, 8.11], [3.88, 8.56, 8.33], [0.99, 10.2, 8.02]], "O": [[6.91, 2.46, 1.32], [8.44, 7.26, 8.15], [4.81, 8.71, 1.77], [7.84, 4.79, 8.8], [9.87, 3.21, 9.22], [7.71, 0.13, 3.37], [5.62, 8.75, 7.42], [3.56, 7.42, 5.5], [10.61, 4.71, 4.24], [9.34, 7.65, 10.75], [2.45, 9.74, 9.44], [7.38, 1.25, 9.61], [0.31, 8.32, 8.42], [1.21, 4.24, 10.11], [9.08, 3.32, 2.35], [5.47, 0.1, 0.61], [4.77, 10.12, 4.15], [6.32, 5.1, 0.61], [6.39, 8.11, 4.65], [10.29, 3.03, 6.5], [3.29, 1.66, 6.64], [8.18, 10.05, 1.04], [10.39, 1.76, 3.76], [10.56, 10.8, 1.97], [6.1, 4.22, 3.23], [6.78, 7.5, 0.69], [2.75, 9.57, 6.85], [9.1, 7.19, 5.71], [0.96, 2.35, 0.94], [4.01, 2.08, 0.31], [2.68, 2.73, 9.07], [8.26, 4.74, 5.03], [4.06, 4.55, 7.78], [2.39, 5.78, 3.35], [5.02, 0.86, 8.75], [0.45, 5.36, 1.43], [2.88, 7.15, 0.96], [7.79, 2.36, 4.94], [2.34, 0.63, 4.34], [4.28, 4.81, 5.14], [8.59, 0.86, 7.59], [10.69, 5.45, 8.07], [1.78, 4.39, 6.57], [3.07, 6.85, 8.02], [4.86, 6.33, 2.71], [2.56, 0.05, 1.58], [2.4, 8.57, 3.56], [5.49, 3.34, 9.5], [1.03, 6.98, 6.03], [7.05, 9.45, 9.45], [0.42, 9.66, 6.07], [4.72, 2.43, 4.25], [7.78, 9.58, 6.41], [9.34, 1.76, 0.3], [5.77, 6.36, 9.31], [1.0, 8.55, 1.05], [10.27, 10.43, 9.63], [2.66, 2.99, 2.47], [8.19, 6.01, 2.76], [6.36, 5.69, 6.55], [10.71, 7.4, 3.34], [0.5, 1.36, 8.25], [5.9, 3.08, 7.03], [3.71, 4.75, 0.94], [5.74, 0.49, 6.15], [4.59, 8.49, 10.23], [8.76, 4.95, 0.39]], "Ta": [[6.11, 4.8, 8.31], [9.46, 6.16, 4.11], [3.12, 5.63, 6.5], [9.55, 3.12, 4.86], [5.88, 1.82, 10.73], [10.28, 7.05, 7.41], [6.53, 9.37, 0.39], [4.04, 0.92, 5.01], [9.42, 1.35, 9.19], [1.33, 6.77, 2.14], [1.82, 8.59, 5.39], [2.6, 3.31, 0.39], [7.46, 4.4, 1.89], [4.23, 2.44, 8.04]]}}, "density": {"method": "The volume that VASP's r²SCAN+rVV10 gave after the learned potential's quench.", "known_error": "It was 4% from the measured density (root mean square) in 45 oxide glasses and dense films.", "g_per_cm3": 8.48}, "thermal_conductivity": {"method": "Calculated by the harmonic theory of Allen and Feldman, in r²SCAN+rVV10 without spin, by our plane-wave PAW DFT code. That relaxed the cell's atoms again at its volume, to 0.003 eV/Å, and found its force constants by perturbation theory, at 500 eV and Γ. They were interpolated to 4×4×4 wavevectors, with the long-ranged forces of the Born charges. A mode's diffusivity sums its couplings to the others by the heat flux, and we gave that sum's delta function a Gaussian's standard deviation of 1.2 meV, which is four spacings of the lower half of the modes. The modes have Bose–Einstein statistics, and the structure is frozen at every temperature. Anharmonicity, the long free paths of sound waves, any electrons' heat and a film's interfaces are left out.", "known_error": "It usually reads low, and it failed its check on films. For about 55 bulk oxide glasses at room temperature, it gave a median 0.8 of the measured value, and 0.65 to 1.1 for eight in ten. About a quarter of those were measured as diffusivities, which we multiplied by our own heat capacities. For 19 oxide and nitride films the median was 0.8 too, but that range was 0.5 to 1.6, and it predicted the changes between one laboratory's films no better than assuming none. In–Zn and In–Ga–Zn oxides read 0.45 to 0.75, and no oxide of Hf or Zr could be checked. Other temperatures are nearly unchecked, and the cold values can be much lower still, as Si₃N₄'s was at 100 K.", "at_300_k_w_per_m_k": 0.724, "along_x_y_and_z_at_300_k_w_per_m_k": [0.768, 0.711, 0.695], "by_temperature_w_per_m_k": {"100 K": 0.37, "150 K": 0.5, "200 K": 0.598, "250 K": 0.671, "300 K": 0.724, "400 K": 0.794, "500 K": 0.834, "600 K": 0.859}}, "dielectric_response": {"method": "Perturbation theory in r²SCAN+rVV10 by our DFT code, on a shifted 2×2×2 mesh, with the ions' part from the harmonic modes at Γ. One soft mode can dominate that part in a cell.", "known_error": "These weren't themselves checked against measurements. In 356 oxide cells both constants were a median 2% above those of a method in VASP, whose static constant erred by about 25% against measured oxides. That one was 1.6 to 1.8 times too high for five of nine films with much La or Zr, and only 0.4 to 0.6 of the four highest measured constants, those of Nb₂O₅, SrTa₂O₆, LaLuO₃ and a bismuth borate.", "electronic_dielectric_constant": 4.25, "static_dielectric_constant": 16.4, "mean_born_charges_e": {"Hf": 5.18, "O": -2.41, "Ta": 5.62}}, "run_times": ["r²SCAN+rVV10 relaxation, perturbation theory with a field and Allen–Feldman sums in our DFT code (97 atoms): 706 s on 16 vCPUs (AMD EPYC)."]}